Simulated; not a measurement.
{"formula": "Ru2NbIn", "space_group": "Fm-3m", "property": "surface energy and work function", "of": {"face": "(1 0 0)", "terminations": ["2 Ru, with NbIn at 1.58 Å beneath it as cut", "NbIn, with 2 Ru at 1.58 Å beneath it as cut"]}, "method": {"name": "r²SCAN on a slab", "program": "dft", "known_error": "In our r²SCAN tests, work functions were 0.2 eV too low on average and up to 0.7 (37 faces of 16 crystals), and five elements' mean surface energies within 21% of measurement; compounds' are untested."}, "notes": ["The surface stress is rough: in our test on one face of a metal, it went from 0.8 to 1.9 N/m with the mesh and the thickness.", "The cut breaks 19.9 Ru–In (2.75 Å), 19.9 Ru–Nb (2.75 Å), 10.0 Nb–In (3.17 Å) and 10.0 Ru–Ru (3.17 Å) bonds per nm², for the two new faces together.", "The slab's two sides differ, so its energy and stress are their means, and any pair of numbers is in the order of the terminations.", "The slab is bare and stoichiometric. A learned potential (PET-OMat) chose its cut and starting positions, from which r²SCAN relaxed it, with its middle held. A reconstruction may have been missed, and no other thickness was tried."], "values": {"mean_surface_energy_J_per_m2": 2.8, "work_function_eV": [3.91, 4.06], "mean_tensile_surface_stress_averaged_over_directions_N_per_m": 3.1, "outer_atoms_move_out_from_slab_middle_A": [{"Ru": -0.23}, {"Nb": -0.14, "In": 0.24}]}, "structure": {"cell": {"a": 6.34}, "sites": [["Ru", "8c", 0.25, 0.25, 0.25], ["Nb", "4a", 0, 0, 0], ["In", "4b", 0.5, 0.5, 0.5]], "relaxed_in": "r²SCAN", "starting_structure": "a calculated one from the Open Quantum Materials Database", "slab": {"atoms": 20, "thickness_A": 15.9, "surface_cell": {"a": 4.48, "b": 4.48, "gamma": 90.0}}}, "ground_state": {"method": "r²SCAN", "program": "dft", "energy_above_hull_meV_per_atom": 0, "magnetic_order": "none"}, "notes_on_the_results": {"notes": ["Another cut of this face gives 2.55 J/m²."]}, "run_times": {"this_property": ["The learned potential PET-OMat, first guess at the structure, which DFT may not use (4 atoms): 10 s on 4 vCPUs (AMD EPYC).", "The learned potential PET-OMat, screening and relaxations of candidate slabs, 3 runs (at most 112 atoms): from 22 s (1 face) to 51 s (8 faces) on 16 vCPUs, summing to 95 s.", "r²SCAN relaxation in a fixed cell, 6 runs (cell with vacuum): from 21 s (16 atoms, 81 k-points, 6 steps) to 2.4 min (32 atoms, 45 k-points, 8 steps) on 16 vCPUs (Intel Xeon), summing to 6.3 min.", "r²SCAN single point, 7 runs: from 23 s (16 atoms, 169 k-points, cell with vacuum) to 74 s (40 atoms, 81 k-points, cell with vacuum) on 16 vCPUs, summing to 5.2 min.", "r²SCAN single point, 4 runs: from 43 s (4 atoms, 3,042 k-points) to 69 s (4 atoms, 3,393 k-points) on 4 vCPUs (Intel Xeon), summing to 3.6 min.", "Together these used 3.7 vCPU-hours.", "These runs were for 6 cuts of its faces together."]}}